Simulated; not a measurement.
{"series": "Knocking atoms off bare Cu(111), then modified (added N: 1 in the cell, or 1.5 per nm²), along the normal", "what_changes": "the kicked atoms", "about": "These values are gathered from the members' own records, and the series may have further members that aren't given here. A pair of members is compared in the methods that have both. The methods disagree on it if two put it in opposite orders, each by more than any stated margin, and it's otherwise too close to tell if one is within that margin. Signs are counted likewise. A percentage is null where the mean size is within the margin. Agreement between methods doesn't show that they're right.", "quantities": [{"quantity": "the least kick that takes it off, in eV", "methods_and_checks": ["Molecular dynamics in r²SCAN in VASP, on few k-points, with each threshold found to within 3%. Where surfaces are compared, each has one site, chosen for its few bonds to the host, and beside a foreign atom if any is. It needn't be the easiest site. A group's atoms all get the same velocity, and the threshold for a recoil of just one of them could be quite different. A sample was searched again in other functionals. Three thresholds in r²SCAN were checked against electron-beam damage. A threshold's largest part is the energy to free an atom, which was checked by 24 elements' cohesive energies, without zero-point or spin–orbit terms. In r²SCAN those are a mean of 0.36 eV (6%) off, and the differences between elements 0.51 eV (25%), of which 94% have the right sign. The three thresholds meet the marks that were set beforehand, but those differences miss theirs, of 20%, so a comparison between elemental solids is rough."], "members": [{"member": "CuN from atom 56, with 11 bonds to Cu", "note": "Cu leaves.", "r²SCAN": 6.38}, {"member": "N from atom 60, with 3 bonds to Cu", "r²SCAN": 3.69}]}, {"quantity": "the frozen removal energy, in eV", "methods_and_checks": ["In VASP, on few k-points. The energy to take the kicked atoms far away with every atom frozen, theirs and the slab's, as single points on the r²SCAN structure. The slab and the free atoms are each neutral, and each the lowest that a few starting spins led to. The other methods start from r²SCAN's electronic states, and only rVV10 has long-range dispersion. Nothing relaxes, so it's more than a desorption energy. It can't be measured."], "members": [{"member": "CuN from atom 56, with 11 bonds to Cu", "r²SCAN": 5.9, "r²SCAN+rVV10": 6.26, "PBEsol": 6.48, "RPBE": 4.45}, {"member": "N from atom 60, with 3 bonds to Cu", "r²SCAN": 3.53, "r²SCAN+rVV10": 3.65, "PBEsol": 4.36, "RPBE": 3.26}], "agreement": {"margin": 0.1, "all methods": {"on_each_member's_sign": {"agree": 2, "disagree": 0}, "on_each_pair's_order": {"agree": 1, "disagree": 0}}, "r²SCAN+rVV10 against r²SCAN": {"on_each_member's_sign": {"agree": 2, "disagree": 0}, "on_each_pair's_order": {"agree": 1, "disagree": 0}, "mean_difference": 0.24, "mean_absolute_difference_as_percent_of_the_mean_size": 5.1, "mean_absolute_difference_in_changes_between_members_as_percent_of_their_mean_size": 10.1}, "PBEsol against r²SCAN": {"on_each_member's_sign": {"agree": 2, "disagree": 0}, "on_each_pair's_order": {"agree": 1, "disagree": 0}, "mean_difference": 0.705, "mean_absolute_difference_as_percent_of_the_mean_size": 15.0, "mean_absolute_difference_in_changes_between_members_as_percent_of_their_mean_size": 10.5}, "RPBE against r²SCAN": {"on_each_member's_sign": {"agree": 2, "disagree": 0}, "on_each_pair's_order": {"agree": 1, "disagree": 0}, "mean_difference": -0.86, "mean_absolute_difference_as_percent_of_the_mean_size": 18.2, "mean_absolute_difference_in_changes_between_members_as_percent_of_their_mean_size": 49.8}}}]}